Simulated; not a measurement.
{"formula": "LaS", "space_group": "Fm-3m", "property": "the elastic constants, and the bulk, shear and Young's moduli", "method": {"name": "small strains, starting from the crystal as relaxed in BEEF-vdW", "program": "VASP 6.6.1", "run_in": "BEEF-vdW", "as_run": ["VASP strained the relaxed crystal, in BEEF-vdW."], "in_general": "The cell is strained slightly along each independent direction, its atoms are relaxed, and the elastic constants are read from the stresses, in the ground state's own method and magnetic order. The moduli are Hill's means for a dense polycrystal at 0 K. They say how a perfect crystal gives at first, and nothing of when it yields or breaks. Our DFT code, VASP or ABINIT gives the forces and stresses, and our own scripts fit the constants to them. Outside our DFT code they also relax the atoms, and they correct VASP's stress for its cutoff."}, "notes": ["VASP strained the relaxed crystal, in BEEF-vdW."], "caution": "Some of these results are doubtful; see the notes after them.", "values": {"bulk_modulus_in_GPa": 77, "shear_modulus_in_GPa": 39, "Young's_modulus_in_GPa": 101}, "structure": {"cell": {"a": 5.908}, "sites": [["La", "4a", 0, 0, 0], ["S", "4b", 0.5, 0.5, 0.5]], "relaxed_in": "BEEF-vdW", "starting_structure": "a measured one from the Crystallography Open Database"}, "notes_on_the_results": {"notes": ["Elastic constants in GPa (atoms relaxed under strains of about 2%): C₁₁ = 186, C₁₂ = 22.7, C₄₄ = 22.9.", "A polycrystal, by Hill's mean: bulk modulus 77.0 GPa, shear modulus 39.3 GPa, Young's modulus 101 GPa, Poisson's ratio 0.28. The crystal is so anisotropic that the mean is only a rough guide, since Reuss's and Voigt's bounds put the shear modulus between 32.1 and 46.4 GPa."]}, "run_times": {"this_calculation": ["The learned potential PET-OMat, finite-difference Hessian to precondition DFT's relaxation, 2 runs (2 atoms): 1 s each on 4 vCPUs (AMD EPYC).", "VASP, BEEF-vdW relaxation in a fixed cell for the elastic constants, 2 runs (2 atoms, 20×20×20 k-mesh, 1 step): 2.4 to 2.9 min each on 16 vCPUs (AMD EPYC).", "Together these used 85 vCPU-minutes."]}}